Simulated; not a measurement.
{"formula": "Ba2RhPd4Sb3", "space_group": "P-4m2", "property": "orbital make-up of the electronic states", "method": {"name": "r²SCAN, with Löwdin's projections of the states", "program": "our DFT code", "known_error": "In our tests on 61 crystals, our DFT code and VASP agreed within 0.05 eV on a centre and 1 point on a share nine times in ten, but another choice of orbitals often changes a share by 10 to 60% of itself, and typically moves a centre by 0.1 eV, or by 0.3 for an early metal's d and 0.7 for a metal's p."}, "notes": ["Our DFT code projects the states on free atoms' orbitals, made orthogonal by Löwdin's method, and our own script averages over energy, so counts and shares are approximate.", "A shell's centre is the mean energy of the middle 80% of its filled states, over all its element's atoms, and its marks are the means around their 10% and 90% points. Its count includes its share of the bonds, so a formally empty shell has one too.", "Energies are from the Fermi level, and states are counted down to −12 eV, or −17 for Ba 5p, Sb 5s and Sb 5p. A shell may have gaps between its marks, so its centre is a mean and needn't be a level. Weight in a distant band can pull a mark far out, and the centre too.", "Densities of states are of both spins, and are converged to about 5%, except beside narrow peaks and in dips. Those at the Fermi level are averaged over about 0.1 eV, so beside a steep edge they take in its tail.", "The rest of the states lies in shells that aren't named, such as most elements' outer s, or in no orbital, as between the atoms. Most metals' empty p shells aren't projected on, so their neighbours' counts and shares take in part of that weight.", "The empty d shell of Ba is projected on for the shares, and not for the counts.", "The d shell of Ba is wide enough to take in part of the neighbours' states, so its weight at the Fermi level can be too high.", "These states are calculated without spin–orbit coupling, which would split Ba 5p and Sb 5p.", "The remaining notes are on the crystal's structure and ground state.", "The magnetic orders were compared without spin–orbit coupling, which is strong on Rh, and can change which is lowest.", "r²SCAN can give a metal moments that are too large, or that the real one lacks, and can choose the wrong order."], "caution": "The crystal's structure or ground state is in some doubt; see the notes after the results.", "values": {"filled_shells": {"Ba 5p": {"electrons_per_atom": 6.0, "centre_eV": -13.32, "lower_mark_eV": -13.5, "upper_mark_eV": -12.4}, "Rh 4d": {"electrons_per_atom": 8.5, "centre_eV": -1.66, "lower_mark_eV": -3.7, "upper_mark_eV": -0.3}, "Pd 4d": {"electrons_per_atom": 9.4, "centre_eV": -3.16, "lower_mark_eV": -4.5, "upper_mark_eV": -1.5}, "Sb 5s": {"electrons_per_atom": 1.7, "centre_eV": -9.66, "lower_mark_eV": -10.5, "upper_mark_eV": -4.8}, "Sb 5p": {"electrons_per_atom": 3.8, "centre_eV": -3.11, "lower_mark_eV": -5.0, "upper_mark_eV": -0.5}}, "states_at_the_fermi_level_per_eV_per_atom": 0.73, "mean_states_per_eV_per_atom_in_ranges_from_the_fermi_level": {"−1.5 to 0 eV": 0.9, "−0.3 to 0 eV": 0.75, "0 to 0.3 eV": 0.74, "0 to 1.5 eV": 0.43}, "shares_at_the_fermi_level_percent": {"Rh 4d": 28, "Sb 5p": 26, "Pd 4d": 25, "Ba 5d": 13, "Sb 5s": 2, "the rest": 7}, "states_at_the_fermi_level_per_eV_per_atom_of_its_element": {"Ba 5d": 0.47, "Rh 4d": 2.05, "Pd 4d": 0.46, "Sb 5s": 0.04, "Sb 5p": 0.64}}, "structure": {"cell": {"a": 4.666, "c": 10.76}, "sites": [["Ba", "2g", 0, 0.5, 0.2443], ["Rh", "1a", 0, 0, 0], ["Pd", "1c", 0.5, 0.5, 0.5], ["Pd", "1d", 0, 0, 0.5], ["Pd", "2g", 0, 0.5, 0.8787], ["Sb", "1b", 0.5, 0.5, 0], ["Sb", "2g", 0, 0.5, 0.6258]], "relaxed_in": "r²SCAN", "starting_structure": "a calculated one from the Alexandria database"}, "ground_state": {"method": "r²SCAN", "program": "our DFT code", "energy_above_hull_meV_per_atom": 119, "magnetic_order": "ferromagnetic", "kind_of_order_is_decided_in_this_method": false}, "notes_on_the_results": {"notes": ["Within 1.5 eV of the Fermi level the density of states, per eV and atom and averaged over about 0.1 eV, is highest (1.21) at −1.20 eV. It stays above half of that from −1.88 to +0.33 eV, which reaches beyond those 1.5 eV. Within 1.5 eV of the Fermi level it is lowest (0.22) at the upper end of that range.", "The remaining notes are on the crystal's structure and ground state.", "The magnetic order is undecided, since the lowest states are too close to rank with confidence."]}, "run_times": {"this_property": ["Our DFT code, r²SCAN single point with density of states, 2 runs (10 atoms, 256 k-points, 1,176-point k-mesh for the density of states, spin-polarised): 67 s to 2.2 min each on 16 vCPUs.", "Of these, the runs added for the analysis of the shells (methods run: r²SCAN) used 18 vCPU-minutes.", "Of these, the runs added for the analysis of the Fermi level (methods run: r²SCAN) used 36 vCPU-minutes.", "A calculation may also rest on runs that weren't added for it."]}}